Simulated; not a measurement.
{"formula": "La2SbTe", "space_group": "P4/mmm", "property": "relaxed structure and formation energy", "method": {"name": "r²SCAN+rVV10", "program": "dft"}, "notes": ["A learned potential took the relaxation's first steps, and DFT finished it. No distortion of lower symmetry was looked for, except any that an order of spins or orbitals brings, so the crystal may be unstable against one.", "The values with spin–orbit coupling rest on a further run, with no atom moved. All the others leave it out.", "The hull is built from a list of measured and predicted phases of these elements, in the same method. Most of those were relaxed by a learned potential and then loosely by DFT, which in a few left the potential's cell as it was.", "The states at the Fermi level are averaged over about 0.1 eV.", "A label such as La1 counts that element's sites, in the structure's order.", "The formation energy is relative to double hcp La, rhombohedral Sb and trigonal Te."], "values": {"formation_energy_eV_per_atom": -1.72, "energy_above_hull_meV_per_atom": 0, "cohesive_energy_eV_per_atom": 5.16, "band_gap_eV": 0.0, "states_at_fermi_level_per_eV_per_atom": 0.41, "unenhanced_sommerfeld_coefficient_mJ_per_K2_per_mol_of_atoms": 0.97, "density_g_per_cm3": 6.4, "volume_Å3_per_atom": 34.2, "magnetic_order": "none", "formation_energy_with_spin_orbit_eV_per_atom": -1.719, "band_gap_with_spin_orbit_eV": 0.0, "states_at_fermi_level_with_spin_orbit_per_eV_per_atom": 0.41, "dimensions_of_bonding": 3, "is_polar": false, "nearest_neighbours_Å": {"La–Sb": 3.24, "La–Te": 3.24}, "neighbours": {"La1": "2 Sb at 3.24 Å and 4 Te at 3.25 Å", "La2": "2 Te at 3.24 Å and 4 Sb at 3.25 Å", "Sb": "6 La (2 at 3.24 and 4 at 3.25 Å) [octahedron]", "Te": "6 La (2 at 3.24 and 4 at 3.25 Å) [TeLa₆ octahedron]"}, "lowest_mixture_of_other_formulas": [{"formula": "La3Sb2Te", "space_group": "Immm", "share_of_atoms": 0.5, "formation_energy_eV_per_atom": -1.672, "structure_is_from": "Alexandria"}, {"formula": "La3SbTe2", "space_group": "Immm", "share_of_atoms": 0.5, "formation_energy_eV_per_atom": -1.768, "structure_is_from": "Alexandria"}], "energy_above_that_mixture_meV_per_atom": 0}, "structure": {"cell": {"a": 4.592, "c": 6.488}, "sites": [["La", "1a", 0, 0, 0], ["La", "1d", 0.5, 0.5, 0.5], ["Sb", "1b", 0, 0, 0.5], ["Te", "1c", 0.5, 0.5, 0]], "relaxed_in": "r²SCAN+rVV10", "before_relaxation": {"source": "a calculated one from the Alexandria database", "space_group": "P4/mmm", "cell": {"a": 4.602, "c": 6.507}, "sites": [["La", "1a", 0, 0, 0], ["La", "1d", 0.5, 0.5, 0.5], ["Sb", "1b", 0, 0, 0.5], ["Te", "1c", 0.5, 0.5, 0]]}}, "notes_on_the_results": {"notes": ["Through its 4 Te, La1 shares edges with 4 La, and corners with 12 La (La–Te–La 90 to 180°). Through its 2 Te, La2 shares corners with 10 La (La–Te–La 90 to 180°). That count leaves out Sb.", "Another structure of this formula, one built by analogy with a form of Tm₂SbTe, in space group R-3m, lies 5 meV per atom below the crystal, which counts as a tie, and has nearly the same volume.", "The relaxed crystal is itself among the listed phases, one built by analogy with a form of Ce₂SbTe.", "No lower state came from starting with parallel spins."], "on_the_method": {"known_error": "On compounds with a large volume per atom in our tests, it missed measured formation enthalpies by 0.06 eV per atom and volumes by 1.7% on average. Its competing phases and elements may have used any of our builds. Put on one zero, their energies agreed within 0.13 meV per atom in nine of ten, but about one magnetic run in fifty ended in another state."}}, "run_times": {"relaxation_and_ground_state": ["The learned potential PET-MAD, first guess at the structure, which DFT may not use (4 atoms): 13 s on 4 vCPUs (AMD EPYC).", "r²SCAN+rVV10 single point, 4 runs (4 atoms): from 6 s (64 k-points, spin-polarised) to 11 s (256 k-points, spin-polarised, light settings) on 4 vCPUs (AMD EPYC), summing to 34 s.", "r²SCAN+rVV10 relaxation (4 atoms, 256 k-points, 4 steps): 11 s on 4 vCPUs (AMD EPYC).", "r²SCAN+rVV10 relaxation (4 atoms, 1,536 k-points, 4 steps): 9 s on 16 vCPUs (AMD EPYC).", "r²SCAN+rVV10 single point with band energies (4 atoms, 360 k-points, bands at 157 k-points): 12 s on 4 vCPUs (AMD EPYC).", "r²SCAN+rVV10 single point with density of states (4 atoms, 1,000 k-points): 19 s on 4 vCPUs (AMD EPYC).", "r²SCAN+rVV10+SOC single point with density of states (4 atoms, 1,000 k-points): 13 s on 16 vCPUs (AMD EPYC).", "Together these used 12 vCPU-minutes."]}}